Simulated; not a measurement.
{"formula": "Mg2CdZn2Te5", "space_group": "I-4m2", "property": "point defect", "of": {"defect": "Li on Mg's site"}, "method": {"name": "HSE06 supercell at one k-point, with the atoms held where r²SCAN+rVV10 left them after a search in PBEsol, and corrected for its size", "program": "VASP 6.6.1, with our DFT code for the band gap and the permittivities, and pydefect 0.10.1 for the correction", "known_error": "Only two deep acceptors' levels were checked, which were 0.06 and 0.13 eV deeper than measured; it binds localised holes less deeply than our study in r²SCAN, by up to 2 eV in the widest gaps."}, "notes": ["Charges from +1 to −1 were calculated, in a supercell of 50 atoms whose images lie 9.9 Å apart. There, at one mean-value k-point, away from Γ, VASP relaxed six defect structures with PBEsol, and then, with r²SCAN+rVV10, the best at each charge that the defect held. A relaxation stops, often at its first step in the second functional, once it is predicted to gain under 4 meV more in the first or 8 meV in the second, and that gain is counted. One that runs out of steps may have up to 50 meV left. The size correction (after Kumagai and Oba) uses a static permittivity of 8.8 to 9.2 by axis.", "Only the nearest neighbours are listed, so longer bonds may be left out.", "A shallow level's depth isn't the hybrid's own, since the model takes its mass and permittivity from the study in r²SCAN.", "The remaining notes are on the crystal's structure and ground state.", "The gap in r²SCAN+rVV10 is typically 20 to 30% too narrow, by our tests.", "With spin–orbit coupling a gap in r²SCAN+rVV10 is usually too narrow, so it needn't be nearer the real one than the gap without."], "structure": {"cell": {"a": 4.446, "c": 31.845}, "sites": [["Mg", "4e", 0, 0, 0.1979], ["Cd", "2a", 0, 0, 0], ["Zn", "4e", 0, 0, 0.4005], ["Te", "2c", 0, 0.5, 0.25], ["Te", "4f", 0, 0.5, 0.0538], ["Te", "4f", 0, 0.5, 0.6456]], "relaxed_in": "r²SCAN+rVV10", "starting_structure": "a calculated one, made by putting other elements into a structure from the Materials Project or the Crystallography Open Database and relaxing it with the learned potential PET-OMat"}, "values": {"host_band_gap_eV": 2.33, "stable_charges": [0, -1], "further_charges_may_be_stable": true, "transition_levels": [{"charges": "0/-1", "above_valence_band_eV": 0.12, "below_conduction_band_eV": 2.21, "kind": "shallow acceptor"}]}, "ground_state": {"method": "r²SCAN+rVV10", "program": "our DFT code", "energy_above_hull_meV_per_atom": 15, "magnetic_order": "none"}, "notes_on_the_results": {"notes": ["VASP then ran HSE06 on two of the defect's structures and on the perfect cell, with the atoms held. Those are the states that were stable in r²SCAN or might become so, and the hybrid hasn't tested any other charge. The valence-band top is the perfect cell's highest level, moved by r²SCAN's step from its k-point to the true top, and the gap of 2.3 eV is HSE06's by our DFT code. These values leave out spin–orbit coupling, which narrows the ground state's gap by 0.26 eV.", "As the Fermi level rises through the gap, the defect's charge goes from 0 to −1. (0/−1) is shallow: no deeper state of its hole was found, and a hydrogen-like model with a calculated band mass of 0.7 free-electron masses binds it by roughly 0.12 eV. No positive state was found to be stable in the gap (but no starting structure put a second hole into the first one's distortion).", "Counting from the valence-band top, the study from r²SCAN+rVV10's energies, in the same gap, has (0/−1) at 0.19 eV. That study's energy at a charge of 0 isn't plain r²SCAN's, whose self-interaction tends to spread a carrier. The trapped hole's energy is taken from its orbital, as calculated in the same structure without that carrier.", "At a charge of −1, it has 4 Te at 2.71 Å, where Mg had 4 Te at 2.78 Å."]}, "run_times": {"this_property": ["Our DFT code, r²SCAN single point, 2 runs (10 atoms): 8 s (25 k-points) and 16 s (144 k-points) on 4 vCPUs (AMD EPYC).", "Our DFT code, r²SCAN single point with band energies, 5 runs (10 atoms): from 8 s (25 k-points, bands at 6 k-points) to 22 s (25 k-points, bands at 49 k-points) on 4 vCPUs (AMD EPYC), summing to 61 s.", "Our DFT code, HSE06 single point with band energies (10 atoms, 25 k-points, bands at 1 k-point): 42 s on 16 vCPUs (AMD EPYC).", "Our DFT code, r²SCAN DFPT Γ-point phonons, permittivity and Born charges with their ground state (10 atoms, 49 k-points, 200-point k-mesh for the density and further k-points of its own for the field's response): 72 s on 16 vCPUs (AMD EPYC).", "pydefect, finite-size charge corrections, 12 runs: 2 to 3 s each on 4 vCPUs (AMD EPYC), summing to 30 s.", "Its runs, timed or not, include those on the perfect crystal, and the semilocal search for the defect's structures."]}}